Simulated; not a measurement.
{"formula": "Y6Ru2Ga", "space_group": "Immm", "property": "Bader charges", "method": {"name": "r²SCAN, with Bader's analysis of the density", "program": "our DFT code", "known_error": "In our tests on over 100 crystals, our DFT code's and VASP's mean charges of an element differed by 0.01 e in the median, and by about 0.3 e at most, in perchlorates, where our DFT code's match a calculation with all the electrons."}, "notes": ["Sites are numbered by element in the order of the structure's list, and are given only where an element's atoms differ by 0.05 e or more.", "A Bader charge is not an oxidation state: in a salt it's usually smaller, and in an alloy it also counts how the atoms share the space.", "Our own script averages the atoms' charges, and gives any maximum of the density on a bond between two like atoms of a non-metal or metalloid to those atoms.", "Electrons between the atoms, as in an electride, count as an atom's unless the density has a maximum there."], "structure": {"cell": {"a": 9.335, "b": 9.531, "c": 10.251}, "sites": [["Y", "8l", 0, 0.3044, 0.2425], ["Y", "8m", 0.1858, 0, 0.1703], ["Y", "8n", 0.2784, 0.3211, 0], ["Ru", "4g", 0, 0.1762, 0], ["Ru", "4i", 0, 0, 0.3758], ["Ga", "2b", 0, 0.5, 0.5], ["Ga", "2d", 0.5, 0, 0.5]], "relaxed_in": "r²SCAN", "starting_structure": "a calculated one from the Alexandria database"}, "values": {"mean_charges_e": {"Y": 1.19, "Ru": -2.46, "Ga": -2.19}, "charges_of_unlike_sites_e": {"Y1": 1.03, "Y2": 1.24, "Y3": 1.3, "Ga1": -2.43, "Ga2": -1.95}, "mean_basin_volumes_Å3": {"Y": 20.6, "Ru": 32.8, "Ga": 38.8}}, "ground_state": {"method": "r²SCAN", "program": "our DFT code", "energy_above_hull_meV_per_atom": 35, "magnetic_order": "none"}, "run_times": {"this_property": ["Our DFT code, r²SCAN single point with Bader charges (18 atoms, 192 k-points): 31 s on 16 vCPUs (Intel Xeon)."]}}